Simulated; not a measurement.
{"formula": "MnCo2Pt9", "space_group": "P4/mmm", "property": "relaxed structure and formation energy", "method": {"name": "r²SCAN", "program": "our DFT code", "known_error": "On magnetic metals in our tests, it missed measured formation enthalpies by 0.08 eV per atom and volumes by 2% on average. Its competing phases and elements may have used any of our builds. Put on one zero, their energies agreed within 0.13 meV per atom in nine of ten, but about one magnetic run in fifty ended in another state."}, "notes": ["A learned potential took the relaxation's first steps, and DFT finished it. No distortion of lower symmetry was looked for, except any that an order of spins or orbitals brings, so the crystal may be unstable against one.", "The values with spin–orbit coupling rest on a further run, with no atom moved and the spins started along c. All the others leave it out. In our tests on six compounds, our DFT code and VASP differed by 0.01 eV per atom on average in the coupling's effect on the formation energy.", "The hull is built from a list of measured and predicted phases of these elements, in the same method. Most of those were relaxed by a learned potential and then loosely by DFT, which in a few left the potential's cell as it was.", "In our tests the cohesive energies of 22 transition metals missed by 0.4 eV per atom on average, and a compound carries its elements' errors in proportion.", "The states at the Fermi level are averaged over about 0.1 eV.", "A label such as Pt1 counts that element's sites, in the structure's order.", "The formation energy is relative to antiferromagnetic δ-Mn (lower in r²SCAN than its usual form), ferromagnetic fcc Co (lower in r²SCAN than its usual form) and fcc Pt.", "Our list of phases has no other structure of this formula, so none was compared.", "r²SCAN puts the magnetic metals Cr, Fe and Co too low in energy beside many of their compounds, so one that has been made can seem unstable, most of all where that element is among its competing phases. In our tests, the formation energies of CoSb, Co₂P, Zr₂Co, HfCo₂, FeGe, FeSi and Cr₃Si lay about 0.1 to 0.2 eV per atom above measured ones, but those of Pt's alloys with Cr or Fe (CrPt₃, FePt, FePt₃ and Fe₃Pt) lay about as far below.", "r²SCAN can give a metal moments that are too large, or that the real one lacks, and can choose the wrong order."], "structure": {"cell": {"a": 3.882, "c": 11.671}, "sites": [["Mn", "1a", 0, 0, 0], ["Co", "2g", 0, 0, 0.3351], ["Pt", "1c", 0.5, 0.5, 0], ["Pt", "2e", 0, 0.5, 0.5], ["Pt", "2h", 0.5, 0.5, 0.3346], ["Pt", "4i", 0, 0.5, 0.1695]], "relaxed_in": "r²SCAN", "before_relaxation": {"source": "a calculated one from the Alexandria database", "space_group": "P4/mmm", "cell": {"a": 3.9, "c": 11.726}, "sites": [["Mn", "1a", 0, 0, 0], ["Co", "2g", 0, 0, 0.3366], ["Pt", "1c", 0.5, 0.5, 0], ["Pt", "2e", 0, 0.5, 0.5], ["Pt", "2h", 0.5, 0.5, 0.3346], ["Pt", "4i", 0, 0.5, 0.1695]]}}, "values": {"formation_energy_eV_per_atom": -0.259, "energy_above_hull_meV_per_atom": 0, "cohesive_energy_eV_per_atom": 5.58, "band_gap_eV": 0.0, "states_at_fermi_level_per_eV_per_atom": 0.8, "unenhanced_sommerfeld_coefficient_mJ_per_K2_per_mol_of_atoms": 1.9, "density_g_per_cm3": 18.21, "volume_Å3_per_atom": 14.65, "magnetic_order": "ferromagnetic", "kind_of_order_is_decided_in_this_method": true, "net_moment_μB_per_formula_unit": 10.86, "formation_energy_with_spin_orbit_eV_per_atom": -0.242, "band_gap_with_spin_orbit_eV": 0.0, "states_at_fermi_level_with_spin_orbit_per_eV_per_atom": 0.81, "dimensions_of_bonding": 3, "is_polar": false, "nearest_neighbours_Å": {"Co–Pt": 2.73, "Pt–Pt": 2.73, "Mn–Pt": 2.74}, "neighbours": {"Mn": "12 Pt (4 at 2.74 and 8 at 2.77 Å) [cuboctahedron]", "Co": "12 Pt (4 at 2.73 and 8 at 2.74 Å) [cuboctahedron]", "Pt1": "4 Mn at 2.74 Å and 8 Pt at 2.77 Å [cuboctahedron]", "Pt2": "4 Co at 2.73 Å and 8 Pt at 2.74 Å [cuboctahedron]", "Pt3": "8 Pt (4 at 2.73 and 4 at 2.74 Å) and 4 Co at 2.74 Å [cuboctahedron]", "Pt4": "8 Pt (2 at 2.73, 4 at 2.74 and 2 at 2.77 Å), 2 Co at 2.74 Å and 2 Mn at 2.77 Å [cuboctahedron]"}, "shortest_distances_of_other_pairs_Å": {"Co–Co": 3.85, "Mn–Mn": 3.88, "Mn–Co": 3.91}, "lowest_mixture_of_other_formulas": [{"formula": "Mn2CoPt9", "space_group": "P4/mmm", "share_of_atoms": 0.5, "formation_energy_eV_per_atom": -0.385, "structure_is_from": "Alexandria"}, {"formula": "Co2Pt7", "space_group": "Fmmm", "share_of_atoms": 0.375, "formation_energy_eV_per_atom": -0.123, "structure_is_by_analogy": true}, {"formula": "CoPt2", "space_group": "I4/mmm", "share_of_atoms": 0.125, "formation_energy_eV_per_atom": -0.152, "structure_is_from": "Alexandria"}], "energy_above_that_mixture_meV_per_atom": -1}, "run_times": {"relaxation_and_ground_state": ["The learned potential PET-OMat, first guess at the structure, which DFT may not use (12 atoms): 10 s on 4 vCPUs (AMD EPYC).", "Our DFT code, r²SCAN single point, 7 runs (12 atoms, spin-polarised): from 22 s (50 k-points) to 47 s (324 k-points, light settings) on 4 vCPUs (Intel Xeon), summing to 3.9 min.", "Our DFT code, r²SCAN single point, 14 runs (spin-polarised): from 9 s (24 atoms, 98 k-points, light settings) to 87 s (24 atoms, 324 k-points) on 16 vCPUs, summing to 6.0 min.", "Our DFT code, r²SCAN relaxation, 4 runs (spin-polarised): from 14 s (12 atoms, 256 k-points, 5 steps) to 64 s (12 atoms, 648 k-points, 4 steps) on 16 vCPUs, summing to 2.4 min.", "Our DFT code, r²SCAN relaxation (24 atoms, 100 k-points, spin-polarised, 5 steps): 36 min on 16 vCPUs (Intel Xeon).", "Our DFT code, r²SCAN single point, 2 runs (24 atoms, 324 k-points, spin-polarised): 6.5 to 8.2 min each on 16 vCPUs.", "Our DFT code, r²SCAN single point with band energies (12 atoms, 648 k-points, bands at 126 k-points, spin-polarised): 41 s on 16 vCPUs (Intel Xeon).", "Our DFT code, r²SCAN single point with density of states (12 atoms, 128 k-points, 1,024-point k-mesh for the density of states, spin-polarised): 14 s on 16 vCPUs (AMD EPYC).", "Our DFT code, r²SCAN+SOC single point with density of states (12 atoms, 128 k-points, 1,024-point k-mesh for the density of states): 62 s on 16 vCPUs (Intel Xeon).", "Together these used 17 vCPU-hours."]}}